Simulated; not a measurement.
{"formula": "Ca2YAu3", "space_group": "Cmmm", "property": "surface energy and work function", "of": {"face": "(1 1 0)", "terminations": ["Au, with Ca at 0.81 Å, Au at 1.65 Å and Y at 2.41 Å beneath it as cut", "Ca, with Au at 0.84 Å and Y at 1.60 Å beneath it as cut"]}, "method": {"name": "r²SCAN on a slab", "program": "dft", "known_error": "In our r²SCAN tests, work functions were 0.2 eV too low on average and up to 0.7 (37 faces of 16 crystals), and five elements' mean surface energies within 21% of measurement; compounds' are untested."}, "notes": ["The surface stress is rough: in our test on one face of a metal, it went from 0.8 to 1.9 N/m with the mesh and the thickness.", "The slab's two sides differ, so its energy and stress are their means, and any pair of numbers is in the order of the terminations.", "The slab is bare and stoichiometric. A learned potential (PET-OMat) chose its cut and starting positions, from which r²SCAN relaxed it, with its middle held. A reconstruction may have been missed, and no other thickness was tried.", "The values leave out spin–orbit coupling."], "values": {"mean_surface_energy_J_per_m2": 0.97, "work_function_eV": [3.4, 2.95], "mean_tensile_surface_stress_averaged_over_directions_N_per_m": 0.3, "outer_atoms_move_out_from_slab_middle_A": [{"Au": -0.29}, {"Ca": -0.04}]}, "structure": {"cell": {"a": 5.075, "b": 15.42, "c": 3.57}, "sites": [["Ca", "4i", 0, 0.3311, 0], ["Y", "2a", 0, 0, 0], ["Au", "2c", 0.5, 0, 0.5], ["Au", "4j", 0, 0.1569, 0.5]], "relaxed_in": "r²SCAN", "starting_structure": "a calculated one from the Alexandria database", "slab": {"atoms": 18, "thickness_A": 14.5, "surface_cell": {"a": 3.57, "b": 8.12, "gamma": 90.0}}}, "ground_state": {"method": "r²SCAN", "program": "dft", "energy_above_hull_meV_per_atom": 29, "magnetic_order": "none"}, "notes_on_the_results": {"notes": ["The cut breaks 20.7 Ca–Au (3.11 to 3.16 Å), 6.9 Au–Au (3.51 Å), 6.9 Ca–Y (3.64 Å), 6.9 Y–Au (3.10 Å) and 3.5 Ca–Ca (3.56 Å) bonds per nm², for the two new faces together.", "Another cut of this face gives 0.96 J/m²."]}, "run_times": {"this_property": ["The learned potential PET-OMat, first guess at the structure, which DFT may not use (6 atoms): 6 s on 4 vCPUs (AMD EPYC).", "The learned potential PET-OMat, screening and relaxations of candidate slabs, 3 runs (at most 112 atoms): from 50 s (1 face) to 2.8 min (13 faces) on 16 vCPUs (AMD EPYC), summing to 4.5 min.", "r²SCAN relaxation in a fixed cell, 5 runs (cell with vacuum): from 19 s (12 atoms, 88 k-points, 4 steps) to 3.8 min (48 atoms, 22 k-points, 5 steps) on 16 vCPUs (Intel Xeon), summing to 9.2 min.", "r²SCAN single point, 10 runs: from 22 s (6 atoms, 1,568 k-points) to 2.0 min (48 atoms, 48 k-points, cell with vacuum) on 16 vCPUs (Intel Xeon), summing to 9.2 min.", "Together these used 6.1 vCPU-hours.", "These runs were for 5 cuts of its faces together."]}}